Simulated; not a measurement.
{"formula": "CsCeAgSe3", "space_group": "P2_1/m", "property": "spin–orbit splittings at the band edges", "method": {"name": "r²SCAN with spin–orbit coupling", "program": "dft", "known_error": "In our tests on 11 semiconductors with no atom heavier than tellurium, r²SCAN's split-off energies were typically 5% under the measured ones (in Carrier and Wei, arXiv:cond-mat/0403409), while its gaps are usually too narrow, and its spin splittings have had only one test against measurement (Sakano et al., arXiv:1205.3005)."}, "notes": ["The bands, and so the gap, were made self-consistent with spin–orbit coupling, with no atom moved.", "The crystal has an inversion, which with time reversal keeps every level twofold, so no band's spins are split.", "Coordinates of k are in the reciprocal axes of the conventional cell.", "The remaining notes are on the crystal's structure and ground state.", "r²SCAN leaves the 4f electron of trivalent Ce at the Fermi level, which can make an insulator a metal. A partly filled 4f shell has several states in r²SCAN, and a calculation can end in one that is up to 0.1 eV per atom above the lowest.", "r²SCAN+rVV10 puts Cu's and Ag's filled d levels too high, so such a compound's gap is typically 0.6 to 1.1 eV too narrow, and can close."], "caution": "The crystal's structure or ground state is in some doubt; see the notes after the results.", "structure": {"cell": {"a": 9.27, "b": 4.3, "c": 10.144, "beta": 110.37}, "sites": [["Cs", "2e", 0.2257, 0.25, 0.2625], ["Ag", "2e", 0.0775, 0.25, 0.5967], ["Ce", "2e", 0.6866, 0.25, 0.1552], ["Se", "2e", 0.1199, 0.25, 0.8692], ["Se", "2e", 0.5273, 0.25, 0.8543], ["Se", "2e", 0.7688, 0.25, 0.447]], "relaxed_in": "r²SCAN+rVV10", "starting_structure": "a calculated one from the Alexandria database"}, "values": {"r²SCAN_gap_without_the_coupling_eV": 0.42, "r²SCAN_gap_with_the_coupling_eV": 0.31, "valence_top_at": "Γ", "conduction_bottom_at": "near k = (0.5, 0.46, −0.5)", "valence_spin_splitting_meV": 0, "valence_spin_splitting_coefficient_α_eV_Å": 0, "conduction_spin_splitting_meV": 0, "conduction_spin_splitting_coefficient_α_eV_Å": 0}, "ground_state": {"method": "r²SCAN+rVV10", "program": "dft", "energy_above_hull_meV_per_atom": 37, "magnetic_order": "none"}, "notes_on_the_results": {"notes": ["Without the coupling, neither edge is a threefold level that lies clear of the other bands, so no split-off energy is given.", "The remaining notes are on the crystal's structure and ground state.", "The crystal lies 37 meV per atom above another structure of this formula, one built by analogy with a form of CsAgUSe₃, in space group Cmcm.", "Its Ce comes out tetravalent, with no moment, which is doubtful in a compound without N, O, F or Cl: in our tests Ce was trivalent in all 30 such compounds that had a gap and a measured structure, though most of their formulas ask for that. So the real crystal, if it exists, may have moments on Ce, and then a narrower gap or none, whatever the method's usual error."]}, "run_times": {"this_property": ["r²SCAN single point, 2 runs (12 atoms): 16 s (24 k-points) and 61 s (120 k-points) on 4 vCPUs (Intel Xeon).", "r²SCAN single point with band energies, 2 runs (12 atoms, 60 k-points): 19 s (bands at 119 k-points) and 31 s (bands at 60 k-points) on 16 vCPUs (Intel Xeon).", "r²SCAN+SOC single point with band energies (12 atoms, 40 k-points, with a search for the band edges over many further k-points): 48 s on 16 vCPUs (Intel Xeon).", "Together these used 31 vCPU-minutes."]}}